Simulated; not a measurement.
{"formula": "LaAuSn", "space_group": "P6_3mc", "property": "shifts of the vibrations at Γ with pressure", "method": {"name": "harmonic modes at Γ, from force constants by perturbation theory in r²SCAN, in cells with 2% less and more volume, with the shape and atoms relaxed", "program": "The DFT code, with our own scripts for the modes and their slopes", "known_error": "In our only test on a metal, Sb, the slope was nearly twice the measured one, while in 14 insulators without moments, half of 62 measured slopes, all under 10 cm⁻¹ per GPa, were met within 0.4."}, "notes": ["A Grüneisen parameter is −d ln ν/d ln V, and a slope is that times the frequency over the bulk modulus, both at zero pressure and 0 K.", "In our tests, two codes' Grüneisen parameters differed by up to 0.15 for lines above 170 cm⁻¹, and mostly by up to 0.4 for those from 90 to 150, and none under 90 was compared. For a line near 90 cm⁻¹ that pressure softens fast, they were −5.9 and −4.4.", "In our tests on 20 non-magnetic metals in r²SCAN, 1.5 times the k-points along each axis changed the highest line's Grüneisen parameter by 3% or less in 18, and by 10 and 14% in the other two.", "The k-points can move a metal's low modes far: in our tests a denser mesh raised one by half in one metal, and made a large imaginary one real in another.", "The values leave out spin–orbit coupling."], "caution": "Some of these results are doubtful; see the notes after them.", "structure": {"cell": {"a": 4.759, "c": 8.074}, "sites": [["La", "2a", 0, 0, 0], ["Au", "2b", "1/3", "2/3", 0.2037], ["Sn", "2b", "1/3", "2/3", 0.7754]], "relaxed_in": "r²SCAN", "starting_structure": "a calculated one from the Materials Project"}, "values": {"highest_mode_slope_cm-1_per_GPa": 2.9, "highest_mode_gruneisen_parameter": 1.2, "least_gruneisen_parameter_of_modes_from_50_cm-1": 1.2, "modes": [{"frequency_cm-1": 50, "symmetry": "B1", "allowed_in": "neither Raman nor infrared", "gruneisen_parameter": 2.3, "slope_cm-1_per_GPa": 1.7, "kinetic_energy_and_motion": "Au 99%"}, {"frequency_cm-1": 54, "symmetry": "A1", "allowed_in": "Raman and infrared", "gruneisen_parameter": 4.0, "slope_cm-1_per_GPa": 3.3, "kinetic_energy_and_motion": "Au 57%, La 26%, Sn 17%"}, {"frequency_cm-1": 62, "symmetry": "E2", "allowed_in": "Raman", "gruneisen_parameter": 2.6, "slope_cm-1_per_GPa": 2.4, "kinetic_energy_and_motion": "Au 78%, Sn 16%"}, {"frequency_cm-1": 94, "symmetry": "E2", "allowed_in": "Raman", "gruneisen_parameter": 2.5, "slope_cm-1_per_GPa": 3.6, "kinetic_energy_and_motion": "La 87%"}, {"frequency_cm-1": 102, "symmetry": "E1", "allowed_in": "Raman and infrared", "gruneisen_parameter": 2.5, "slope_cm-1_per_GPa": 3.8, "kinetic_energy_and_motion": "La 55%, Au 45%"}, {"frequency_cm-1": 107, "symmetry": "B1", "allowed_in": "neither Raman nor infrared", "gruneisen_parameter": 1.8, "slope_cm-1_per_GPa": 2.8, "kinetic_energy_and_motion": "Sn 98%"}, {"frequency_cm-1": 111, "symmetry": "A1", "allowed_in": "Raman and infrared", "gruneisen_parameter": 3.5, "slope_cm-1_per_GPa": 5.8, "kinetic_energy_and_motion": "Sn 56%, La 43%"}, {"frequency_cm-1": 144, "symmetry": "B1", "allowed_in": "neither Raman nor infrared", "gruneisen_parameter": 1.5, "slope_cm-1_per_GPa": 3.2, "kinetic_energy_and_motion": "La 99%"}, {"frequency_cm-1": 150, "symmetry": "E2", "allowed_in": "Raman", "gruneisen_parameter": 1.2, "slope_cm-1_per_GPa": 2.6, "kinetic_energy_and_motion": "Sn 72%, Au 21%"}, {"frequency_cm-1": 153, "symmetry": "E1", "allowed_in": "Raman and infrared", "gruneisen_parameter": 1.2, "slope_cm-1_per_GPa": 2.9, "kinetic_energy_and_motion": "Sn 74%"}], "bulk_modulus_GPa": 66, "percent_change_of_axes_for_1_percent_of_volume": {"a": 0.11, "c": 0.79}}, "ground_state": {"method": "r²SCAN", "program": "dft", "energy_above_hull_meV_per_atom": 0, "magnetic_order": "none"}, "notes_on_the_results": {"notes": ["If it's really a metal, free electrons largely hide the infrared lines.", "A separate calculation of its harmonic spectrum, by frozen waves, found no imaginary mode at its own wavevectors.", "The remaining notes are on the crystal's structure and ground state.", "The ground state's bands, in r²SCAN, touch or overlap only slightly, and that functional can close a real gap.", "Spin–orbit coupling takes the ground state's density of states at the Fermi level from 0.11 to 0.08 per eV per atom."]}, "run_times": {"this_property": ["r²SCAN relaxation in a fixed cell, 7 runs (6 atoms, 726 k-points): from 8 s (2 steps) to 18 s (4 steps) on 16 vCPUs (AMD EPYC), summing to 91 s.", "r²SCAN DFPT Γ-point phonons with their ground state, 3 runs (6 atoms, 726 k-points): 3.5 to 3.9 min each on 16 vCPUs (AMD EPYC), summing to 11 min.", "Together these used 3.3 vCPU-hours."]}}